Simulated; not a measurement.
{"formula": "Rh2S3", "space_group": "R-3c", "property": "orbital make-up of the electronic states", "method": {"name": "r²SCAN, with Löwdin's projections of the states", "program": "our DFT code", "known_error": "In our tests on 61 crystals, our DFT code and VASP agreed within 0.05 eV on a centre and 1 point on a share nine times in ten, but another choice of orbitals often changes a share by 10 to 60% of itself, and typically moves a centre by 0.1 eV, or by 0.3 for an early metal's d and 0.7 for a metal's p."}, "notes": ["Our DFT code projects the states on free atoms' orbitals, made orthogonal by Löwdin's method, and our own script averages over energy, so counts and shares are approximate.", "A shell's centre is the mean energy of the middle 80% of its filled states, over all its element's atoms, and its marks are the means around their 10% and 90% points. Its count includes its share of the bonds, so a formally empty shell has one too.", "Energies are from the valence-band top, and states are counted down to −12 eV, or −17 for S 3p. A shell may have gaps between its marks, so its centre is a mean and needn't be a level. Weight in a distant band can pull a mark far out, and the centre too.", "The shares of the highest filled and the lowest empty state are means over any states that are degenerate with them. Those within 0.3 eV can differ, since a flatter band nearby can outweigh that state.", "The rest of the states lies in shells that aren't named, such as most elements' outer s, or in no orbital, as between the atoms. Most metals' empty p shells aren't projected on, so their neighbours' counts and shares take in part of that weight."], "values": {"filled_shells": {"Rh 4d": {"electrons_per_atom": 7.8, "centre_eV": -2.93, "lower_mark_eV": -5.8, "upper_mark_eV": -0.9}, "S 3p": {"electrons_per_atom": 4.4, "centre_eV": -4.04, "lower_mark_eV": -6.5, "upper_mark_eV": -0.8}}, "shares_within_0.3_eV_of_the_valence_band_top_percent": {"S 3p": 60, "Rh 4d": 36, "the rest": 4}, "shares_within_0.3_eV_of_the_conduction_band_bottom_percent": {"Rh 4d": 57, "S 3p": 31, "the rest": 13}, "shares_of_the_highest_filled_state_percent": {"S 3p": 74, "Rh 4d": 23, "the rest": 3}, "shares_of_the_lowest_empty_state_percent": {"Rh 4d": 67, "S 3p": 17, "the rest": 16}}, "structure": {"cell": {"a": 5.98, "c": 15.823}, "sites": [["Rh", "12c", 0, 0, 0.1502], ["S", "18e", 0.3003, 0, 0.25]], "relaxed_in": "r²SCAN", "starting_structure": "a calculated one from the Materials Project"}, "ground_state": {"method": "r²SCAN", "program": "our DFT code", "energy_above_hull_meV_per_atom": 0, "magnetic_order": "none"}, "notes_on_the_results": {"notes": ["The remaining notes are on the crystal's structure and ground state.", "At its size, the gap in r²SCAN is typically 20 to 40% too narrow, by our tests, and can be under half the real one."]}, "run_times": {"this_property": ["Our DFT code, r²SCAN single point with density of states (10 atoms, 6×6×6 k-mesh, 11×11×11 k-mesh for the density of states): 8 s on 16 vCPUs (AMD EPYC)."]}}